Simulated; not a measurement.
{"material": "amorphous SiO₂/largely crystalline HfO₂ with an oxide layer of 75% V and 25% Ta", "family": "dipole layers between amorphous silica and largely crystalline hafnia", "design": {"dopant": "Ta", "codopant": "V", "share": 75}, "added_cations_1e14_per_cm2": {"Ta": 1.81, "V": 5.44}, "method": "Learned potentials made this structure. NEP89 quenched the two films, and PET-MAD relaxed them, and then, with every mass set to 25 u, melted the middle of the stack at 5000 K, held it at 3200 K for 4.5 ps, cooled it to 1400 K in 9 ps and then to 100 K, and relaxed it. r²SCAN at 500 eV (PAW, Γ point, dipole correction) then relaxed it for up to 12 steps, towards 0.12 eV/Å. Atoms tagged 0 stayed where the potentials put them, and those tagged 2 moved as one body. The undoped stacks' and crystalline oxides' values were calculated beforehand in the DFT code, with the same PAW files. A threshold shift is the vacuum step of a blank, which is the same stack with a layer of HfO₂, less this stack's.", "check_against_measurements": "This method missed its check: for six elements, differences between mean shifts were 0.32 V off, where 0.25 was allowed and predicting no change gives 0.44. That supports a large change's direction, and not its size. The other quantities are unchecked. No measured shift was compared for V.", "limits": "There is no silicon channel, gate metal or fixed charge, and the layer was put at the interface by hand. The potentials have no explicit long-range electrostatics. PET-MAD's energies favour large dipoles more than r²SCAN's do, so it probably exaggerates differences between layers. The slab's free faces can set its gap. The melt's height is fixed by an assumed volume for each oxide, which the added thickness mostly repeats.", "note": "This is one small glass. Its step scatters from glass to glass by 0.6 to 1.2 V, depending on the layer, so only the mean of many is a prediction. A state's shares are as the DFT code divides it among the atoms, and another division would give other shares.", "zero_of_the_shifts": "The blank only adds HfO₂ to HfO₂, which should shift nothing, yet its vacuum step lies 0.26 ± 0.05 V from that of the stack with no layer, for an unknown cause. So the zero of these shifts is unsure by about that much, and those from the blank were mostly more negative than the measured ones.", "threshold_shift_of_all_cells_V": {"mean": -0.383, "standard_error": 0.068, "cells": 124, "mean_from_the_stack_with_no_layer": -0.123}, "r2SCAN": {"vacuum_step_hafnia_less_silica_eV": -1.9, "slab_gap_eV": 2.365, "highest_filled_state_shares": {"O": 0.95, "Si": 0.0, "Hf": 0.01, "V": 0.03, "Ta": 0.0}, "lowest_empty_state_shares": {"O": 0.25, "Si": 0.0, "Hf": 0.03, "V": 0.71, "Ta": 0.0}, "threshold_shift_V": 0.256, "largest_force_left_eV_per_angstrom": 0.656, "dopants": {"Ta": {"effective_coordination_number": 5.18, "oxygen_bond_angstrom": 1.953, "share_of_its_oxygens_on_Si": 0.25, "share_of_its_oxygens_on_Hf": 0.42}, "V": {"effective_coordination_number": 3.92, "oxygen_bond_angstrom": 1.732, "share_of_its_oxygens_on_Si": 0.32, "share_of_its_oxygens_on_Hf": 0.44}}, "Si_O_Si_bridges": 42, "oxygens_on_one_Si": 12, "O_O_bonds": 0}, "structure_from_the_learned_potentials": {"cell_angstrom": [10.5, 10.5, 30.0], "elements": "O Si Si O O Si Si O O Si O O Si O O O O O Si O O O O O O O O O Si O O Si O O O Si Si O O O Si O O O Si O O Si O O Si Si Si O Si O O O O Si O O Si Si Si O Si Si O O O O O O Hf O Hf Hf O O O O Hf Hf O Hf O O O O O O Hf Hf O O Hf Hf O O Hf O O Hf Hf O O O O Hf Hf O O Hf O O Hf O O O O O Hf O O Hf O Hf O Hf O O O O Hf O O O Hf O O O O Hf O V O V O O O V O O O V O O O O V O O Ta Ta O O O O V O O", "tags": "0111010000010110100011110101010100000000111101111010001110010101110110011122112221212211122212112211221222211112112111221212121112222212112211211111111111111111111111111111", "positions_angstrom": [[0.079, 10.281, 7.753], [5.27, 2.12, 11.246], [7.6, 5.357, 10.459], [0.88, 3.848, 9.942], [1.404, 2.57, 7.549], [6.974, 3.514, 9.136], [5.028, 10.358, 7.117], [2.867, 2.865, 5.439], [10.083, 4.404, 7.772], [9.795, 4.608, 6.161], [2.537, 8.238, 8.521], [8.402, 4.063, 9.805], [1.362, 2.436, 5.928], [9.12, 8.913, 11.614], [4.828, 0.598, 11.084], [9.0, 10.304, 5.594], [8.027, 6.884, 10.253], [5.268, 10.115, 8.696], [1.043, 3.939, 8.349], [8.203, 4.44, 5.81], [8.661, 9.095, 9.053], [5.64, 7.497, 12.786], [2.688, 2.036, 17.458], [0.844, 9.027, 10.233], [4.459, 1.349, 6.814], [0.568, 10.36, 12.614], [0.972, 0.906, 5.537], [4.208, 8.701, 10.914], [0.024, 10.211, 6.115], [10.109, 5.257, 11.931], [4.045, 9.175, 6.584], [3.667, 4.617, 11.21], [6.815, 3.069, 7.593], [0.403, 8.743, 5.594], [2.076, 5.134, 7.954], [9.358, 0.05, 8.805], [3.682, 5.298, 8.176], [0.218, 3.483, 5.4], [10.279, 6.094, 5.711], [7.656, 1.917, 5.474], [4.241, 8.301, 12.486], [3.68, 10.028, 16.727], [8.571, 6.807, 13.627], [2.207, 4.817, 11.874], [0.621, 7.326, 6.334], [3.76, 5.407, 9.802], [3.994, 3.059, 10.948], [5.246, 9.779, 10.275], [6.687, 9.21, 10.715], [2.228, 7.192, 6.124], [10.391, 9.864, 11.239], [4.264, 2.882, 6.285], [7.805, 0.562, 6.339], [8.265, 0.832, 7.884], [5.556, 2.31, 14.369], [6.402, 2.358, 10.107], [6.281, 4.975, 9.51], [6.435, 10.212, 6.335], [4.238, 3.925, 7.542], [2.203, 7.411, 14.198], [4.31, 6.599, 7.422], [1.069, 6.501, 10.168], [3.308, 7.849, 7.132], [0.903, 5.119, 10.97], [1.135, 7.799, 9.214], [9.839, 0.595, 10.254], [7.058, 3.302, 6.022], [8.089, 8.486, 10.433], [2.875, 7.454, 12.717], [5.545, 3.432, 5.405], [0.199, 7.421, 7.919], [5.779, 2.321, 12.767], [9.566, 7.431, 20.996], [0.78, 6.647, 14.171], [4.187, 3.878, 23.074], [0.305, 3.881, 24.548], [5.94, 9.224, 20.445], [8.828, 2.855, 15.562], [5.603, 5.633, 22.591], [3.073, 5.628, 22.786], [2.747, 0.377, 24.596], [6.737, 7.228, 20.144], [6.851, 2.127, 24.174], [10.493, 5.641, 20.446], [8.324, 5.629, 22.786], [6.852, 9.127, 24.174], [0.61, 10.121, 16.585], [2.439, 1.058, 14.896], [6.542, 5.158, 18.399], [7.996, 7.377, 24.598], [5.556, 3.881, 24.546], [5.6, 2.131, 22.588], [3.229, 3.611, 19.06], [1.602, 9.126, 24.176], [9.692, 3.834, 20.993], [4.334, 3.832, 20.856], [1.602, 5.627, 24.176], [4.188, 7.378, 23.075], [5.648, 7.138, 17.074], [8.935, 5.606, 19.104], [1.602, 2.127, 24.174], [0.306, 0.381, 24.547], [1.397, 4.247, 19.702], [9.439, 3.878, 23.074], [9.438, 7.38, 23.074], [0.305, 7.383, 24.55], [0.351, 2.132, 22.59], [8.588, 3.752, 17.314], [4.538, 9.17, 19.007], [5.576, 5.6, 20.45], [3.125, 7.731, 19.437], [3.074, 9.127, 22.786], [6.918, 4.069, 20.604], [8.541, 0.513, 19.114], [7.997, 0.377, 24.597], [10.155, 1.591, 14.778], [7.361, 7.336, 18.164], [1.379, 7.137, 20.161], [2.746, 7.375, 24.598], [3.073, 2.13, 22.785], [6.994, 2.625, 15.016], [8.324, 9.129, 22.786], [3.459, 0.465, 18.884], [2.748, 3.877, 24.6], [8.51, 0.364, 16.969], [9.437, 0.379, 23.073], [4.539, 0.4, 20.849], [5.973, 2.156, 20.495], [9.877, 0.377, 20.908], [4.187, 0.379, 23.073], [5.555, 0.382, 24.547], [0.353, 5.633, 22.592], [8.324, 2.129, 22.784], [5.555, 7.381, 24.549], [0.272, 9.0, 20.406], [0.352, 9.131, 22.59], [2.754, 7.31, 17.508], [3.319, 6.596, 15.094], [6.852, 5.627, 24.176], [5.602, 9.131, 22.591], [4.373, 7.4, 21.008], [7.105, 0.423, 20.662], [7.998, 3.877, 24.598], [0.46, 2.313, 20.393], [10.041, 1.838, 18.804], [3.708, 10.344, 15.103], [6.116, 5.432, 14.632], [2.858, 2.881, 15.923], [2.084, 9.572, 19.641], [9.522, 9.428, 14.873], [4.757, 2.116, 18.89], [9.503, 9.499, 16.681], [4.668, 5.102, 12.381], [4.024, 5.728, 19.045], [5.115, 0.873, 15.029], [6.077, 5.83, 13.082], [2.0, 8.956, 14.704], [9.357, 4.443, 14.571], [7.316, 5.088, 12.036], [1.51, 3.594, 15.52], [7.865, 4.172, 18.827], [7.19, 9.25, 18.771], [2.353, 1.848, 19.956], [4.035, 6.222, 16.801], [0.574, 10.472, 14.572], [4.231, 3.18, 14.762], [3.574, 4.337, 17.046], [4.26, 9.445, 13.627], [7.474, 2.338, 19.043], [9.805, 5.812, 13.61], [8.806, 7.874, 16.921], [9.829, 9.394, 18.732]]}, "structure_after_r2SCAN": {"cell_angstrom": [10.5, 10.5, 30.0], "elements": "O Si Si O O Si Si O O Si O O Si O O O O O Si O O O O O O O O O Si O O Si O O O Si Si O O O Si O O O Si O O Si O O Si Si Si O Si O O O O Si O O Si Si Si O Si Si O O O O O O Hf O Hf Hf O O O O Hf Hf O Hf O O O O O O Hf Hf O O Hf Hf O O Hf O O Hf Hf O O O O Hf Hf O O Hf O O Hf O O O O O Hf O O Hf O Hf O Hf O O O O Hf O O O Hf O O O O Hf O V O V O O O V O O O V O O O O V O O Ta Ta O O O O V O O", "tags": "0111010000010110100011110101010100000000111101111010001110010101110110011122112221212211122212112211221222211112112111221212121112222212112211211111111111111111111111111111", "positions_angstrom": [[0.079, 10.281, 7.753], [5.382, 2.079, 11.228], [7.584, 5.35, 10.523], [0.865, 3.829, 9.936], [1.404, 2.57, 7.549], [6.996, 3.528, 9.133], [5.028, 10.358, 7.117], [2.867, 2.865, 5.439], [10.083, 4.404, 7.772], [9.795, 4.608, 6.161], [2.537, 8.238, 8.521], [8.399, 4.062, 9.868], [1.362, 2.436, 5.928], [9.178, 8.938, 11.627], [4.881, 0.57, 11.112], [9.0, 10.304, 5.594], [8.041, 6.875, 10.336], [5.268, 10.115, 8.696], [1.043, 3.939, 8.349], [8.203, 4.44, 5.81], [8.68, 9.083, 9.071], [5.6, 7.37, 12.583], [2.566, 2.27, 16.966], [0.85, 9.021, 10.198], [4.459, 1.349, 6.814], [0.699, 10.5, 12.448], [0.972, 0.906, 5.537], [4.255, 8.654, 10.732], [0.024, 10.211, 6.115], [10.098, 5.18, 11.986], [4.045, 9.175, 6.584], [3.648, 4.551, 11.214], [6.815, 3.069, 7.593], [0.403, 8.743, 5.594], [2.076, 5.134, 7.954], [9.358, 0.05, 8.805], [3.682, 5.298, 8.176], [0.218, 3.483, 5.4], [10.279, 6.094, 5.711], [7.656, 1.917, 5.474], [4.209, 8.23, 12.282], [3.654, 10.288, 16.414], [8.565, 6.536, 13.841], [2.191, 4.766, 11.848], [0.621, 7.326, 6.334], [3.774, 5.35, 9.812], [4.076, 3.01, 11.031], [5.306, 9.784, 10.255], [6.734, 9.227, 10.74], [2.228, 7.192, 6.124], [10.425, 9.894, 11.187], [4.264, 2.882, 6.285], [7.805, 0.562, 6.339], [8.265, 0.832, 7.884], [5.992, 2.208, 14.254], [6.41, 2.314, 10.006], [6.288, 4.975, 9.537], [6.435, 10.212, 6.335], [4.238, 3.925, 7.542], [2.208, 7.46, 13.994], [4.31, 6.599, 7.422], [1.024, 6.476, 10.173], [3.308, 7.849, 7.132], [0.862, 5.089, 10.983], [1.137, 7.773, 9.213], [9.837, 0.62, 10.232], [7.058, 3.302, 6.022], [8.13, 8.484, 10.468], [2.778, 7.507, 12.453], [5.545, 3.432, 5.405], [0.199, 7.421, 7.919], [6.126, 2.285, 12.643], [9.521, 7.786, 20.519], [0.807, 6.685, 14.125], [4.033, 4.224, 22.552], [0.151, 4.227, 24.027], [5.832, 9.51, 19.977], [9.114, 2.65, 15.874], [5.448, 5.979, 22.07], [2.918, 5.974, 22.264], [2.593, 0.723, 24.075], [6.647, 7.562, 19.787], [6.696, 2.473, 23.653], [10.437, 6.009, 19.934], [8.17, 5.975, 22.265], [6.697, 9.473, 23.653], [0.672, 10.102, 16.308], [2.742, 1.116, 14.389], [6.525, 5.484, 18.094], [7.842, 7.723, 24.077], [5.402, 4.227, 24.025], [5.446, 2.477, 22.067], [3.123, 3.904, 18.589], [1.448, 9.472, 23.654], [9.461, 4.167, 20.336], [4.174, 4.173, 20.367], [1.447, 5.973, 23.655], [4.034, 7.724, 22.554], [5.788, 7.494, 16.74], [8.843, 6.123, 18.707], [1.447, 2.473, 23.653], [0.151, 0.727, 24.026], [1.255, 4.548, 19.163], [9.284, 4.224, 22.553], [9.283, 7.726, 22.553], [0.151, 7.729, 24.029], [0.196, 2.478, 22.069], [8.589, 4.182, 17.158], [4.489, 9.493, 18.538], [5.456, 5.928, 19.967], [3.07, 8.035, 18.792], [2.92, 9.473, 22.265], [6.775, 4.348, 20.253], [8.409, 0.719, 18.665], [7.843, 0.723, 24.075], [10.554, 1.748, 14.806], [7.448, 7.589, 17.86], [1.281, 7.457, 19.496], [2.592, 7.721, 24.077], [2.919, 2.476, 22.264], [7.39, 2.578, 14.934], [8.169, 9.475, 22.265], [3.36, 0.773, 18.408], [2.593, 4.223, 24.078], [8.517, 0.614, 16.516], [9.283, 0.725, 22.552], [4.403, 0.74, 20.369], [5.861, 2.438, 20.021], [9.779, 0.775, 20.343], [4.032, 0.725, 22.552], [5.401, 0.728, 24.026], [0.198, 5.979, 22.07], [8.169, 2.475, 22.263], [5.4, 7.727, 24.028], [0.251, 9.317, 19.918], [0.198, 9.477, 22.069], [2.986, 7.57, 16.888], [3.452, 6.657, 14.674], [6.698, 5.973, 23.654], [5.448, 9.477, 22.07], [4.211, 7.698, 20.472], [6.98, 0.707, 20.224], [7.843, 4.223, 24.077], [0.283, 2.633, 19.757], [9.94, 2.148, 18.061], [3.932, 10.417, 14.787], [5.843, 5.625, 14.798], [3.135, 3.106, 15.505], [2.024, 9.868, 19.115], [9.613, 9.694, 14.482], [4.662, 2.435, 18.415], [9.507, 9.654, 16.209], [4.601, 5.039, 12.452], [3.982, 5.998, 18.517], [5.47, 0.741, 14.767], [5.96, 5.794, 13.142], [2.09, 9.02, 14.471], [9.689, 4.29, 14.74], [7.216, 5.1, 12.102], [1.981, 3.793, 14.668], [7.87, 4.51, 18.636], [7.162, 9.548, 18.355], [2.186, 2.166, 19.456], [4.329, 6.379, 16.33], [0.853, 10.638, 14.358], [4.711, 3.122, 14.657], [3.647, 4.525, 16.626], [4.387, 9.367, 13.404], [7.438, 2.626, 18.666], [9.886, 5.65, 13.732], [8.849, 8.087, 16.5], [9.72, 9.648, 18.333]]}, "run_times": ["melt and quench of 2 cells with the learned potential PET-MAD, 64 runs (172 atoms): 4,335 to 5,712 s each on 4 vCPUs (AMD EPYC).", "r²SCAN relaxation, 128 runs (172 atoms): 114 to 1,247 s each on 16 vCPUs (AMD EPYC, Intel Xeon).", "HSE06 single point, 4 runs (172 atoms): 740 to 2,369 s each on 16 vCPUs (AMD EPYC, Intel Xeon)."]}